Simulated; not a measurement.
{"formula": "SrLa2Fe2O7", "space_group": "I4/mmm", "property": "electric field gradients and quadrupole couplings", "method": {"name": "r²SCAN+U (U = 2.5 eV on Fe)", "program": "dft", "known_error": "In our tests on 74 crystals, none a known magnet or with a U, 83 quadrupole couplings lay typically 10% from the measured ones, but small ones can be far off, and in four salts with nearly degenerate d orbitals Fe's Mössbauer splittings were mostly 1.6 to 3 times too large."}, "notes": ["The gradients are for atoms at rest. Vzz is the tensor's principal value of largest size. A coupling is the size of eQVzz/h, for the isotope's tabulated quadrupole moment Q (Stone, IAEA, INDC(NDS)-0833, 2021). A site's number counts its element's sites in the structure's order.", "The gradients are those of the magnetic state, whose order, uneven filling of the orbitals or slight distortion can give a site a gradient or an asymmetry that the structure's symmetry forbids. Where it makes a site's atoms differ, the largest is given. An NQR line leaves out the hyperfine field of that order, which would split it.", "The remaining notes are on the crystal's structure and ground state.", "In our tests on oxides, the gap in r²SCAN with a U missed measured ones by 0.5 eV on average, and was about as often too wide as too narrow.", "r²SCAN+U can choose the wrong magnetic order, or give one to a crystal that really has none."], "structure": {"cell": {"a": 3.899, "c": 20.693}, "sites": [["Sr", "2a", 0, 0, 0], ["La", "4e", 0, 0, 0.1814], ["Fe", "4e", 0, 0, 0.4065], ["O", "2b", 0, 0, 0.5], ["O", "4e", 0, 0, 0.2948], ["O", "8g", 0, 0.5, 0.1029]], "relaxed_in": "r²SCAN+U (U = 2.5 eV on Fe)", "starting_structure": "a guess, made by putting other elements into a known structure and scaling its cell"}, "values": {"sites": {"Sr": {"Vzz_1e21_V_per_m2": 2.55, "asymmetry": 0.0, "isotope": "87Sr", "quadrupole_coupling_size_MHz": 18.8, "highest_NQR_line_MHz": 3.13}, "La": {"Vzz_1e21_V_per_m2": -16.2, "asymmetry": 0.0, "Vzz_axis": "along c (towards a neighbouring O)", "isotope": "139La", "quadrupole_coupling_size_MHz": 80.5, "highest_NQR_line_MHz": 17.3}, "Fe": {"Vzz_1e21_V_per_m2": 4.5, "asymmetry": 0.0}, "O1": {"Vzz_1e21_V_per_m2": 4.88, "asymmetry": 0.0, "isotope": "17O", "quadrupole_coupling_size_MHz": 3.02, "highest_NQR_line_MHz": 0.906}, "O2": {"Vzz_1e21_V_per_m2": -1.1, "asymmetry": 0.0, "isotope": "17O", "quadrupole_coupling_size_MHz": 0.679, "highest_NQR_line_MHz": 0.204}, "O3": {"Vzz_1e21_V_per_m2": 3.76, "asymmetry": 0.29, "isotope": "17O", "quadrupole_coupling_size_MHz": 2.33, "highest_NQR_line_MHz": 0.687}}}, "ground_state": {"method": "r²SCAN+U", "program": "dft", "energy_above_hull_meV_per_atom": 5, "magnetic_order": "antiferromagnetic"}, "run_times": {"this_property": ["r²SCAN+U single point with electric field gradients (24 atoms, 128 k-points, spin-polarised): 32 s on 16 vCPUs (AMD EPYC)."]}}